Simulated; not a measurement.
{"series": "Competing phases: rutile TiO₂ with 1 Er for Ti in 16 formula units, made neutral, in the lowest arrangement found, stress-free", "what_changes": "what makes it neutral", "about": "These values are gathered from the members' own records, and the series may have further members that aren't given here. A pair of members is compared in the methods that have both. The methods disagree on it if two put it in opposite orders, each by more than any stated margin, and it's otherwise too close to tell if one is within that margin. Signs are counted likewise. A percentage is null where the mean size is within the margin. Agreement between methods doesn't show that they're right.", "quantities": [{"quantity": "the anatase phase's energy over the rutile one's, in meV per formula unit", "methods_and_checks": ["DFT in VASP at 0 K, in small ordered cells, from structures that the learned potential PET-MAD proposed. Each functional has its own relaxations, but for HSE06, which is on the r²SCAN+rVV10 structures. Of the checks against measurements that bear on such cells, r²SCAN+rVV10 passed none and missed 1, as the members' records say. A doped cell is one arrangement in one shape of cell, either of which can decide the sign of a change. Every method here puts undoped anatase, brookite and α-PbO₂-type TiO₂ below rutile, though all three are measured to lie above it."], "members": [{"member": "1 F for O", "r²SCAN+rVV10": -0.5, "PBEsol": -61.1, "LDA": -30.3, "HSE06": -93.8}, {"member": "1 Ta for Ti", "r²SCAN+rVV10": 7.7, "PBEsol": -52.7, "LDA": -22.6, "HSE06": -85.4}, {"member": "1 interstitial H", "r²SCAN+rVV10": 7.7, "PBEsol": -50.4, "LDA": -22.6, "HSE06": -81.4}], "agreement": {"margin": 1.5, "all methods": {"on_each_member's_sign": {"agree": 0, "disagree": 2, "too_close_to_tell": 1}, "on_each_pair's_order": {"agree": 2, "disagree": 0, "too_close_to_tell": 1}}, "PBEsol against r²SCAN+rVV10": {"on_each_member's_sign": {"agree": 0, "disagree": 2, "too_close_to_tell": 1}, "on_each_pair's_order": {"agree": 2, "disagree": 0, "too_close_to_tell": 1}, "mean_difference": -59.7, "mean_absolute_difference_as_percent_of_the_mean_size": 1126.4, "mean_absolute_difference_in_changes_between_members_as_percent_of_their_mean_size": 30.5}, "LDA against r²SCAN+rVV10": {"on_each_member's_sign": {"agree": 0, "disagree": 2, "too_close_to_tell": 1}, "on_each_pair's_order": {"agree": 2, "disagree": 0, "too_close_to_tell": 1}, "mean_difference": -30.1, "mean_absolute_difference_as_percent_of_the_mean_size": 568.6, "mean_absolute_difference_in_changes_between_members_as_percent_of_their_mean_size": 6.1}, "HSE06 against r²SCAN+rVV10": {"on_each_member's_sign": {"agree": 0, "disagree": 2, "too_close_to_tell": 1}, "on_each_pair's_order": {"agree": 2, "disagree": 0, "too_close_to_tell": 1}, "mean_difference": -91.8, "mean_absolute_difference_as_percent_of_the_mean_size": 1732.7, "mean_absolute_difference_in_changes_between_members_as_percent_of_their_mean_size": 51.2}}}, {"quantity": "the α-PbO₂-type phase's energy over the rutile one's, in meV per formula unit", "methods_and_checks": ["DFT in VASP at 0 K, in small ordered cells, from structures that the learned potential PET-MAD proposed. Each functional has its own relaxations, but for HSE06, which is on the r²SCAN+rVV10 structures. Of the checks against measurements that bear on such cells, r²SCAN+rVV10 passed none and missed 1, as the members' records say. A doped cell is one arrangement in one shape of cell, either of which can decide the sign of a change. Every method here puts undoped anatase, brookite and α-PbO₂-type TiO₂ below rutile, though all three are measured to lie above it."], "members": [{"member": "1 F for O", "r²SCAN+rVV10": -36.3, "PBEsol": -30.0, "LDA": -38.5, "HSE06": -15.4}, {"member": "1 Ta for Ti", "r²SCAN+rVV10": -49.3, "PBEsol": -42.1, "LDA": -50.6, "HSE06": -30.9}], "agreement": {"margin": 1.5, "all methods": {"on_each_member's_sign": {"agree": 2, "disagree": 0}, "on_each_pair's_order": {"agree": 1, "disagree": 0}}, "PBEsol against r²SCAN+rVV10": {"on_each_member's_sign": {"agree": 2, "disagree": 0}, "on_each_pair's_order": {"agree": 1, "disagree": 0}, "mean_difference": 6.75, "mean_absolute_difference_as_percent_of_the_mean_size": 15.8, "mean_absolute_difference_in_changes_between_members_as_percent_of_their_mean_size": 6.9}, "LDA against r²SCAN+rVV10": {"on_each_member's_sign": {"agree": 2, "disagree": 0}, "on_each_pair's_order": {"agree": 1, "disagree": 0}, "mean_difference": -1.75, "mean_absolute_difference_as_percent_of_the_mean_size": 4.1, "mean_absolute_difference_in_changes_between_members_as_percent_of_their_mean_size": 6.9}, "HSE06 against r²SCAN+rVV10": {"on_each_member's_sign": {"agree": 2, "disagree": 0}, "on_each_pair's_order": {"agree": 1, "disagree": 0}, "mean_difference": 19.6, "mean_absolute_difference_as_percent_of_the_mean_size": 45.9, "mean_absolute_difference_in_changes_between_members_as_percent_of_their_mean_size": 19.2}}}]}